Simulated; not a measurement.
{"material": "amorphous Al₅₃La₄₇ oxide", "family": "amorphous high-κ oxides", "design": {"base": "Al", "second": "La", "second_percent": 47, "third": null, "third_percent": 0, "fourth": null, "fourth_percent": 0, "nitrogen": 0}, "nominal_atomic_percent": {"Al": 21.2, "La": 18.8, "O": 60.0}, "method": "One cell of this glass, which learned potentials quenched from the melt and DFT then relaxed. One cell's values scatter about the glass's. Springs kept the hot anions from pairing. So fast a quench leaves more disorder than a real glass has, and the composition may really crystallise or unmix. VASP then calculated the cells in r²SCAN+rVV10 at one k-point, without spin. A cell counts as relaxed if no force is over 0.15 eV/Å. A learned potential proposes how the ions follow a strain or a field, and directions in which it slides are pinned. That can leave one cell's modulus a fifth too high. The moduli are Voigt's averages, an upper bound. Neighbours are counted within 1.32 times the cation's usual distance to its three nearest anions, and their means are over the cations. The mean bond length averages each kind of bond's median. The formation energy is from the elements' crystals and molecules, whose runs had their own cutoff and k-meshes, with no correction. The electrons' responses are plain r²SCAN's. The spectrum is of independent electrons on a finer mesh, with the empty bands raised by HSE06's shift. Tauc's line is fitted where α is 30,000 to 200,000 per cm, and no gap is given where it ends well below the cells' lowest transitions. The index is at 633 nm, from ε∞ in a finite field, with that spectrum's dispersion.", "check_against_measurements": {"summary": "Against measurements on dense films and bulk glasses of oxides and oxynitrides, this method's mean error, and its root-mean-square error in a change, were: density 1% low and 5% (45 cases); Young's modulus 18% low and 21% (29 cases); index 1% high and 3% (34 cases); dielectric constant κ 3% low and 37% (76 cases); Tauc gap 13% low and 23% (31 cases, and 1 with no value). Over amorphous materials of all sorts, they were 1% high and 2% for 50 bond lengths, and 1% high and 13% for 53 coordination numbers. No formation energy or thermal conductivity was compared.", "properties": {"density": {"bar": "met", "least_change_taken_as_resolved": "12%"}, "Young's modulus": {"bar": "missed, with an error in a change of 21% (23% among films), against a bar of 11% and 64% for predicting no change", "least_change_taken_as_resolved": "26%"}, "refractive index": {"bar": "missed, with an error in a change of 4.1% among films, against a bar of 3.5% and 19% for predicting no change", "least_change_taken_as_resolved": "7%"}, "dielectric constant κ": {"bar": "missed, with an error in a change of 37% (45% among films), against a bar of 15% and 90% for predicting no change", "least_change_taken_as_resolved": "57%"}, "Tauc gap": {"bar": "missed, with an error in a change of 23%, against a bar of 9% and 39% for predicting no change", "least_change_taken_as_resolved": "26%"}, "mean bond length": {"bar": "missed, with an error in a change of 2.7% among films, against a bar of 2% and 22% for predicting no change", "least_change_taken_as_resolved": "4%"}, "mean coordination number": {"bar": "missed, with an error in a change of 13% (15% among films), against a bar of 10% and 69% for predicting no change", "least_change_taken_as_resolved": "17%"}}}, "atoms_in_the_cell": {"Al": 22, "La": 18, "O": 60}, "density_g_per_cm3": 4.697, "youngs_modulus_gpa": 96.155, "mean_coordination": 5.5, "mean_bond_length_angstrom": 2.215, "formation_energy_ev_per_atom": -3.458, "static_dielectric_constant": 13.845, "refractive_index": 1.848, "tauc_gap_ev": 5.736, "bulk_modulus_gpa": 78.672, "shear_modulus_gpa": 37.088, "electronic_dielectric_constant": 3.34, "hse06_gap_between_levels_at_gamma_ev": 5.253, "failures": [], "structure_from_the_learned_potential": {"cubic_cell_side_angstrom": 11.283, "positions_angstrom": {"Al": [[8.606, 10.09, 11.189], [8.971, 4.223, 1.698], [11.109, 2.965, 3.259], [6.709, 3.671, 3.94], [10.258, 4.852, 8.53], [0.606, 5.81, 2.042], [3.528, 6.602, 8.19], [2.843, 6.194, 0.038], [10.75, 0.251, 1.623], [8.658, 1.463, 7.795], [11.061, 9.538, 4.211], [7.809, 3.325, 10.304], [6.516, 0.301, 8.707], [6.938, 9.466, 2.947], [2.663, 1.186, 0.694], [5.457, 8.651, 7.445], [4.695, 5.371, 5.455], [4.429, 10.818, 2.253], [10.364, 8.133, 9.096], [5.649, 2.246, 2.114], [6.35, 0.821, 0.032], [10.908, 2.777, 6.643]], "La": [[1.551, 0.813, 4.902], [11.173, 2.285, 10.4], [5.279, 0.066, 5.543], [4.669, 9.361, 10.523], [8.561, 9.205, 6.275], [3.447, 8.404, 4.146], [7.547, 6.622, 9.643], [3.372, 0.993, 8.478], [3.133, 4.279, 2.974], [1.232, 9.332, 0.3], [9.303, 7.749, 2.081], [8.678, 1.234, 4.339], [2.235, 4.209, 7.503], [1.73, 9.234, 7.708], [0.238, 6.652, 5.577], [4.39, 3.614, 10.686], [6.329, 3.597, 7.525], [5.971, 6.469, 1.893]], "O": [[9.854, 6.516, 8.781], [5.856, 0.426, 1.7], [0.374, 4.125, 9.296], [4.426, 6.351, 4.007], [8.011, 11.114, 7.624], [3.01, 7.912, 0.313], [8.287, 3.574, 3.206], [6.214, 1.937, 3.881], [10.201, 1.632, 2.507], [7.287, 10.453, 4.391], [4.089, 8.177, 8.488], [4.897, 8.946, 5.806], [9.947, 11.21, 0.093], [7.584, 1.851, 9.215], [3.617, 11.063, 3.772], [7.341, 7.803, 3.323], [6.181, 7.671, 11.098], [4.212, 5.433, 0.852], [0.69, 8.366, 9.644], [1.723, 5.131, 0.921], [3.401, 4.176, 5.359], [11.076, 10.038, 2.511], [8.084, 9.748, 1.588], [6.288, 4.591, 5.333], [1.339, 2.231, 6.788], [6.435, 4.447, 9.914], [1.525, 2.62, 3.303], [5.492, 10.217, 8.238], [4.081, 3.281, 8.408], [0.992, 0.756, 0.951], [7.187, 10.811, 10.461], [10.525, 8.75, 7.422], [2.908, 11.137, 6.496], [0.143, 7.351, 1.423], [2.389, 2.092, 10.482], [5.13, 0.846, 10.076], [8.239, 5.768, 1.25], [10.859, 4.567, 6.834], [5.641, 1.354, 7.388], [3.34, 10.812, 0.901], [2.072, 6.787, 7.128], [1.294, 8.974, 4.942], [10.661, 4.494, 2.374], [9.169, 8.638, 10.343], [3.1, 5.704, 9.625], [8.207, 2.355, 6.36], [4.704, 5.817, 7.164], [6.621, 2.492, 0.496], [7.04, 7.915, 7.638], [2.511, 10.365, 9.55], [10.671, 2.554, 4.923], [1.326, 6.0, 3.659], [9.176, 3.321, 0.182], [10.33, 1.823, 8.051], [5.196, 9.24, 2.498], [10.447, 10.91, 5.102], [3.895, 2.206, 1.557], [10.033, 8.112, 4.45], [5.622, 4.021, 2.6], [8.692, 4.177, 8.908]]}}, "structure_relaxed_by_dft": {"cubic_cell_side_angstrom": 11.274, "positions_angstrom": {"Al": [[8.601, 10.079, 11.177], [8.955, 4.206, 1.682], [11.094, 2.959, 3.25], [6.716, 3.675, 3.946], [10.236, 4.831, 8.515], [0.588, 5.794, 2.029], [3.533, 6.603, 8.183], [2.829, 6.2, 0.039], [10.751, 0.246, 1.626], [8.652, 1.44, 7.776], [11.048, 9.516, 4.206], [7.801, 3.315, 10.291], [6.512, 0.305, 8.716], [6.935, 9.466, 2.946], [2.662, 1.192, 0.7], [5.456, 8.668, 7.471], [4.721, 5.382, 5.452], [4.428, 10.835, 2.258], [10.342, 8.105, 9.09], [5.651, 2.264, 2.113], [6.363, 0.836, 0.039], [10.906, 2.762, 6.633]], "La": [[1.537, 0.79, 4.891], [11.173, 2.261, 10.388], [5.287, 0.094, 5.543], [4.663, 9.365, 10.536], [8.537, 9.181, 6.26], [3.476, 8.433, 4.193], [7.542, 6.603, 9.652], [3.375, 0.981, 8.478], [3.119, 4.284, 2.982], [1.215, 9.342, 0.268], [9.284, 7.732, 2.046], [8.667, 1.221, 4.328], [2.249, 4.21, 7.487], [1.712, 9.218, 7.699], [0.224, 6.623, 5.561], [4.377, 3.623, 10.676], [6.339, 3.597, 7.514], [5.952, 6.475, 1.893]], "O": [[9.832, 6.486, 8.798], [5.86, 0.443, 1.703], [0.362, 4.104, 9.278], [4.413, 6.364, 4.014], [7.976, 11.094, 7.599], [3.001, 7.919, 0.332], [8.284, 3.559, 3.194], [6.195, 1.946, 3.887], [10.181, 1.623, 2.503], [7.281, 10.451, 4.386], [4.081, 8.179, 8.492], [4.955, 8.958, 5.816], [9.973, 11.163, 0.086], [7.585, 1.842, 9.197], [3.624, 11.103, 3.78], [7.335, 7.803, 3.31], [6.178, 7.68, 11.095], [4.199, 5.436, 0.853], [0.683, 8.329, 9.622], [1.726, 5.125, 0.928], [3.456, 4.154, 5.354], [11.1, 10.033, 2.513], [8.082, 9.761, 1.589], [6.318, 4.618, 5.332], [1.351, 2.227, 6.782], [6.428, 4.444, 9.905], [1.521, 2.612, 3.286], [5.462, 10.226, 8.271], [4.083, 3.286, 8.398], [0.993, 0.772, 0.953], [7.185, 10.812, 10.452], [10.497, 8.715, 7.411], [2.9, 11.099, 6.497], [0.131, 7.343, 1.416], [2.393, 2.091, 10.473], [5.134, 0.87, 10.083], [8.212, 5.752, 1.234], [10.842, 4.556, 6.824], [5.639, 1.357, 7.393], [3.335, 10.811, 0.909], [2.095, 6.785, 7.089], [1.298, 8.991, 4.945], [10.638, 4.478, 2.357], [9.165, 8.618, 10.352], [3.092, 5.704, 9.616], [8.2, 2.341, 6.343], [4.715, 5.823, 7.161], [6.627, 2.512, 0.493], [7.038, 7.93, 7.677], [2.471, 10.363, 9.549], [10.674, 2.537, 4.915], [1.293, 5.956, 3.66], [9.174, 3.313, 0.164], [10.326, 1.792, 8.027], [5.19, 9.254, 2.505], [10.416, 10.891, 5.088], [3.894, 2.214, 1.556], [10.029, 8.085, 4.431], [5.621, 4.034, 2.607], [8.663, 4.157, 8.873]]}}, "run_times": ["melt and quench on the learned potential PET-MAD-S 1.6 (with VASP's single points, to correct its pressure), 6 runs (100 atoms): 5,650 to 7,904 s each on 4 vCPUs (AMD EPYC).", "r²SCAN+rVV10 relaxation in VASP, 6 runs (100 atoms): 570 to 964 s each on 16 vCPUs (AMD EPYC).", "r²SCAN response to a field in VASP, 4 runs (100 atoms): 1,645 to 2,413 s each on 16 vCPUs (AMD EPYC, Intel Xeon).", "r²SCAN response to a field in VASP (again, by damped steps, as the Born charges had missed their sum rule) (100 atoms): 3,191 s on 16 vCPUs (AMD EPYC).", "r²SCAN+rVV10 force constants in VASP, 4 runs (100 atoms): 1,135 to 1,813 s each on 16 vCPUs (AMD EPYC, Intel Xeon).", "r²SCAN+rVV10 elastic constants in VASP, 6 runs (100 atoms): 1,162 to 1,896 s each on 16 vCPUs (AMD EPYC, Intel Xeon).", "HSE06 levels in VASP, 4 runs (100 atoms): 289 to 446 s each on 16 vCPUs (AMD EPYC).", "r²SCAN optical spectrum in VASP, 4 runs (100 atoms): 803 to 1,506 s each on 16 vCPUs (AMD EPYC)."]}